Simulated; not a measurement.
{"fragment": "CHCN", "formula": "C2HN", "face": "NiSi(010)", "about": "Part of a network of reactions for the thermal atomic layer deposition of NiSi on itself. The slab was cut from the crystal at rev-vdW-DF2's lattice (a = 5.156, b = 3.364, c = 5.600 Å), and is 6.7 Å thick, with its lowest 40% of atoms held and Ni and Si outermost. In rev-vdW-DF2 its surface energy is 16% above that of the lowest face that was tried, (111), at chemical potentials midway between those of the film's equilibria with its two neighbouring solids. In rev-vdW-DF2's tests of this slab with Cl, CO and an adatom, a finer k-mesh than the energies' moved an energy of adsorption by up to 0.01 eV (0.9%), a wider cell (where the site was the same) by 0.05 eV (3.9%), and more held layers by 0.03 eV (2.3%), where the percentages are of those energies' mean size. Large adsorbates in the wide cell also shift the top atoms sideways, by up to 0.5 Å, which those tests don't cover. ", "method": "Plane-wave PAW DFT. rev-vdW-DF2 made the structures and vibrations, from starts that learned potentials proposed, and r²SCAN+rVV10, optB88-vdW and RPBE are single points on those structures. optB88-vdW is close kin to rev-vdW-DF2, so their agreement shows little, and RPBE has no dispersion, so it binds large fragments too weakly. A star marks what is adsorbed. Each fragment is alone in its cell on a clean face, where a film that grows is crowded and rough. Energies are electronic, with no zero-point energy unless they say so. The slab is Ni40Si40, with its lowest 32 atoms held, in a cell of 1.16 nm² by 22.5 Å, with a dipole correction. Its k-mesh is 2×2 shifted for structures and 3×3 shifted for energies, which are extrapolated from a Gaussian smearing of 0.2 eV. Each energy had a search for lower electronic states. rev-vdW-DF2's also tested for a magnet, and the other methods have spin only where it found one. Free molecules and solids were relaxed in rev-vdW-DF2 too, in cells and meshes of their own, and each method has one cutoff for them and the slab. Atoms count as bonded within 1.22 times the sum of their covalent radii plus 0.1 Å, and hollows of different stacking aren't told apart. Wavenumbers are with the slab held still, so by the reduced mass the stretch of a bond to one of its atoms is too low, by up to about half where that atom is much the lighter.", "search": "The learned potential PET-MAD relaxed 112 starts, which were made by docking it at random sites. It then tried 64 changes to the lowest. Another learned potential relaxed 144 more starts. DFT relaxed 5 of the proposed structures.", "known_errors": ["Against 9 binding energies of H, O and small molecules on Ru, Rh and Ir, derived from measurements, the mean absolute error was 0.33 eV (29% of the mean size) in rev-vdW-DF2, 0.49 (43%) in r²SCAN+rVV10, 0.33 (29%) in optB88-vdW and 0.29 (25%) in RPBE. In rev-vdW-DF2, all of them were too strong. RPBE's error is mostly that of NH₃ and two alkanes, which it binds too weakly or not at all. In rev-vdW-DF2, 7 differences between them of over 0.2 eV (0.61 on average) were 25% off, and 100% had the right sign. So rev-vdW-DF2 missed our pass mark (0.2 eV and 25%, with differences under 50% off and 85% right in sign). Trends between faces are barely tested. No measured case had a halogen, a precursor or a large ligand, or was on Mo or a compound.", "A random 75 early fragments were searched again, about three times as hard and from another seed. In rev-vdW-DF2 that found a state over 0.1 eV lower (3% of a mean formation energy) in 6 of them, by at most 0.8 eV. The larger ones among them had had about 50 to 65 starts on PET-MAD, where later ones have 112."], "formation_energy_eV": {"reaction": "2 CH4(g) + NH3(g) → CHCN* + 5 H2(g)", "rev-vdW-DF2": 3.12, "r²SCAN+rVV10": 3.3, "optB88-vdW": 3.03, "RPBE": 3.94, "range": "0.91 eV, 27% of their mean size (0.27 eV without RPBE)", "signs": "agree"}, "in_rev-vdW-DF2": {"bonded": "C to 1 Ni and 1 Si; N to 1 Si", "bonds_to_the_slab_Å": {"C1–Si(s)": [1.92], "C1–Ni(s)": [2.16], "N4–Si(s)": [1.79]}, "own_bonds_Å": {"C1–H2": 1.09, "C1–C3": 1.35, "C3–N4": 1.2}, "bader_charge_e": -1.33, "bader_charges_e": {"C1": -0.6, "H2": 0.11, "C3": 0.73, "N4": -1.57}, "work_function_eV": {"clean": 5.01, "with_it": 4.79}, "d_band_centre_of_the_bonded_atoms_when_clean_eV": -1.77, "largest_move_of_a_slab_atom_Å": 0.24, "poses_and_their_eV_above_it_on_the_structures_mesh": [["C to 1 Ni and 1 Si; N to 1 Si", 0.0], ["C to 2 Si; N to 1 Ni", 0.04], ["C to 2 Si; C to 1 Ni; N to 1 Ni", 0.09], ["C to 1 Si; N to 1 Si", 0.09], ["C to 1 Ni and 1 Si; C to 1 Si; N to 1 Si", 0.19]], "structure_Å": "C1 0.00 0.00 1.67; H2 -0.56 -0.47 2.48; C3 1.02 0.86 1.86; N4 1.97 1.58 1.67; Si(s) 0.29 -0.85 -0.02; Ni(s) -1.16 0.88 0.08; Si(s) 2.65 1.84 0.03"}, "run_times": ["a search for a fragment's poses with the learned potential PET-MAD (84 atoms): 413 s on 16 vCPUs (Intel Xeon).", "relaxations with a learned potential, and not DFT (84 atoms): 14 s on one shared H100.", "rev-vdW-DF2 relaxation of a slab, 6 runs (80 to 84 atoms): 40 to 188 s each on 16 vCPUs (AMD EPYC, Intel Xeon).", "rev-vdW-DF2 single point on a slab, with a search for lower electronic states, 4 runs (80 to 84 atoms): 25 to 489 s each on 16 vCPUs (AMD EPYC, Intel Xeon).", "r²SCAN+rVV10 single point on a slab, with a search for lower electronic states, 2 runs (80 to 84 atoms): 191 to 243 s each on 16 vCPUs (AMD EPYC, Intel Xeon).", "optB88-vdW single point on a slab, with a search for lower electronic states, 2 runs (80 to 84 atoms): 48 to 59 s each on 16 vCPUs (AMD EPYC, Intel Xeon).", "RPBE single point on a slab, with a search for lower electronic states, 2 runs (80 to 84 atoms): 28 to 50 s each on 16 vCPUs (AMD EPYC).", "rev-vdW-DF2 force constants of an adsorbate by finite differences in the DFT code (84 atoms): 569 s on 16 vCPUs (Intel Xeon)."]}